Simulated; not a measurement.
{"formula": "PbZrO3", "space_group": "Amm2", "property": "point defect", "of": {"defect": "O vacancy", "site": ["O", "4e", 0.5, 0.2342, 0.1516]}, "method": {"name": "r²SCAN supercell at one k-point, searched from several starting structures in PBEsol, corrected for its size, and set against HSE06's band edges", "program": "VASP 6.6.1, with our DFT code for the band edges and the permittivity, and pydefect 0.10.1 for the correction", "known_error": "Seven anion vacancies' levels were 0.6 eV from measured ones on average; formation energies were 0.5 eV off for Schottky and Frenkel pairs, nearly all in halides, and a like calculation of neutral oxygen vacancies was 0.8 eV off."}, "notes": ["A charge more negative than −2 would be unusual for this defect, and isn't counted. Its last electrons may be trapped on the host's atoms beside it. Whether a charge more negative than −2 is stable isn't known, since that turns on an energy that this method can't give.", "In such a compound of Pb, HSE06's gap may be too wide as well as too narrow, and the levels' depths err with it. The edges' error also passes into the formation energies of charged states, and of those with a shallow or localised carrier.", "The remaining notes are on the crystal's structure and ground state.", "A real form can lie above another if it is made at high pressure or temperature. DFT can also misrank two forms, as r²SCAN puts rutile above anatase, and hcp Co above bcc.", "The gap in r²SCAN is typically 20 to 30% too narrow, by our tests.", "With spin–orbit coupling a gap in r²SCAN is usually too narrow, so it needn't be nearer the real one than the gap without."], "caution": "Some of these results are doubtful; see the notes after them.", "structure": {"cell": {"a": 4.134, "b": 5.894, "c": 6.024}, "sites": [["Pb", "2a", 0, 0, 0], ["Zr", "2b", 0.5, 0, 0.4408], ["O", "2a", 0, 0, 0.389], ["O", "4e", 0.5, 0.2342, 0.1516]], "relaxed_in": "r²SCAN", "starting_structure": "a calculated one from the Materials Project"}, "values": {"host_band_gap_eV": 3.69, "stable_charges": [2, 0, -2], "further_charges_may_be_stable": true, "transition_levels": [{"charges": "+2/0", "above_valence_band_eV": 2.83, "below_conduction_band_eV": 0.86}, {"charges": "0/-2", "above_valence_band_eV": 3.48, "below_conduction_band_eV": 0.21}], "formation_energy_with_fermi_level_at_valence_band_top_eV": {"+2": -3.08, "+1": -0.16, "0": 2.58, "-1": 6.25, "-2": 9.54}, "formation_energy_with_fermi_level_in_mid_gap_eV": 0.61, "growth_for_these_energies": {"favours_the_defect": "most", "chemical_potentials_from_elements_at_0_K_eV": {"O": -2.5}, "in_equilibrium_with": ["the phases into which the crystal would decompose, in its place", "elemental Pb", "solid ZrO₂ from the Materials Project"]}, "opposite_growth": {"chemical_potentials_from_elements_at_0_K_eV": {"O": -1.1}, "in_equilibrium_with": ["the phases into which the crystal would decompose, in its place", "O₂ gas at 1000 K and 1 bar"], "adds_to_formation_energy_eV": 1.4}, "capture_of_a_carrier": {"charge_before": 0, "captures": "hole", "zero_phonon_line_eV": 2.74, "relaxation_energy_eV": 0.79, "mean_phonon_energy_meV": 36, "huang_rhys_factor": null, "classical_barrier_to_nonradiative_capture_eV": 1.22, "emission_peak_if_radiative_eV": 1.96, "emission_width_at_300_K_eV": 0.51}}, "ground_state": {"method": "r²SCAN", "program": "our DFT code", "energy_above_hull_meV_per_atom": 41, "magnetic_order": "none"}, "notes_on_the_results": {"notes": ["By its imaginary polar vibration the perfect crystal would distort at 0 K, and these numbers are for the undistorted form.", "Charges from +2 to −4 were calculated, in a supercell of 60 atoms whose images lie 10.2 Å apart. There, at one mean-value k-point, away from Γ, VASP relaxed 17 defect structures with PBEsol, and then, with r²SCAN, the best at each charge that the defect held. A relaxation stops, often at its first step in the second functional, once it is predicted to gain under 4 meV more in the first or 8 meV in the second, and that gain is counted. One that runs out of steps may have up to 50 meV left. The size correction (after Kumagai and Oba) uses a static permittivity taken as 21 to over 200 by axis. In our DFT code's perturbation theory with r²SCAN a polar vibration is imaginary, at 79i cm⁻¹, so the crystal has no static permittivity of its own, and that vibration is taken as real and very soft. Of two sites it is on the one that is lowest at a charge of +2, by 0.24 eV in PBEsol. Its other charges were started only there, and on another site its levels may differ.", "Aligned by the mean electrostatic potential, HSE06's valence-band top lies 0.43 eV below r²SCAN's, and its conduction-band bottom 0.14 eV above r²SCAN's, whose gap is 3.12 eV with the supercell's settings. These values leave out spin–orbit coupling, which narrows the ground state's gap by 0.28 eV. Unless it is said below, a deep level stays put while those edges move, so its depth changes by that edge's shift.", "The level (+2/0) takes more than one electron at once, but there the charge +1 lies 0.09 eV higher, so near that a negative U isn't shown. The level (0/−2) takes more than one electron at once (negative U), and there the charge −1 lies 0.19 eV higher.", "At a charge of +2, its 2 nearest Zr (at first 2.02 to 2.22 Å away) move about 0.2 Å outwards. At a charge of 0, its 2 nearest Zr (at first 2.02 to 2.22 Å away) move about 0.2 Å outwards. At a charge of −2, its 2 nearest Zr (at first 2.02 to 2.22 Å away) move about 0.05 Å outwards. At a charge of −4, its 2 nearest Zr (at first 2.02 to 2.22 Å away) move about 0.25 Å inwards.", "These energies put the crystal 41 meV per atom above its competing phases of other formulas, so it is taken as level with them, which narrows the chemical potentials' range or fixes them.", "At a charge of 0 the defect can capture a hole from the valence-band top, which frees 2.74 eV. The atoms then move, by 7.3 amu^½ Å in mass-weighted distance, and give 0.79 eV to phonons, so the emission peaks at 1.96 eV. Of that relaxation, 0.31 eV is the correction for the cell's size, mostly for the ions' polarisation beyond it. The motion and its forces are only those within the cell. By the forces that set off that motion, the phonons' mean energy is 36 meV, and so the Huang–Rhys factor is 22. That makes the band 0.40 eV wide at half its height in the cold, and 0.51 eV at 300 K. The two states' parabolas cross 1.2 eV up, which is the classical barrier to capture without light. Any error in HSE06's gap passes into these energies. This capture is at the level (+1/0), 2.74 eV above the valence-band top and 0.95 eV below the conduction-band bottom. That isn't among the levels above, since the state at a charge of +1 misses being stable by 0.09 eV where it comes nearest. In that state, with one unpaired electron and 40% of the atoms' spin on one Pb and one Zr, its 2 nearest Zr (at first 2.02 to 2.22 Å away) move about 0.2 Å outwards. Stiff modes rule the phonons' mean energy, and far softer ones the atoms' motion, so that Huang–Rhys factor can't be trusted. In our tests in GaN, this method's emission peaks were 0.15 to 0.9 eV too low.", "At a charge of −3 at least one starting structure didn't settle, or rearranged the whole cell, and is left out. That near the conduction-band bottom, and at so high a charge, (0/−2) may not lie in the gap at all, given the error of the correction for the cell's size.", "These numbers aren't settled, and are only for information. With the Fermi level at the valence-band top, the formation energy came out at 13.30 eV at a charge of −3 and 16.68 eV at −4. Counted from the valence-band top, the runs put the level (−2/−4) at 3.57 eV.", "O₂ is taken as no richer than at 1000 K and 1 bar, and all else is at 0 K. With the Fermi level less than 1.54 eV above the valence-band top its energy is below zero, so it would form until it had pushed the Fermi level back.", "The remaining notes are on the crystal's structure and ground state.", "Another structure of this formula, a measured one (COD 2003071) in space group Pbam, lies 8 meV per atom below the crystal."]}, "run_times": {"this_property": ["Our DFT code, r²SCAN single point (5 atoms, 128 k-points): 8 s on 4 vCPUs (Intel Xeon).", "Our DFT code, HSE06 single point with band energies (5 atoms, 105 k-points, bands at 5 k-points): 24 s on 16 vCPUs (AMD EPYC).", "Our DFT code, r²SCAN single point with band energies (5 atoms, 250 k-points, bands at 4 k-points): 6 s on 4 vCPUs (AMD EPYC).", "Our DFT code, r²SCAN DFPT Γ-point phonons, permittivity and Born charges with their ground state (5 atoms, 128 k-points, 128-point k-mesh for the density and further k-points of its own for the field's response): 40 s on 4 vCPUs (Intel Xeon).", "pydefect, finite-size charge corrections, 23 runs: 2 to 3 s each on 4 vCPUs (Intel Xeon), summing to 48 s.", "Its runs, timed or not, include those on the perfect crystal, and any on an element, but not those behind its hull of competing phases."]}}